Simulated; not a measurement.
{"step": "CNCNC* → CNC* + CN*", "face": "Ni(111)", "about": "Part of a network of reactions for the thermal atomic layer deposition of Ni on itself. The slab was cut from the crystal at rev-vdW-DF2's lattice (a = 3.497 Å), and is 6.1 Å thick, with its lowest 50% of atoms held. It's a magnet in rev-vdW-DF2, with up to 0.7 μB on an atom, and the learned potentials that proposed its structures take no spin. In rev-vdW-DF2's tests of this slab with Cl, CO and an adatom, a finer k-mesh than the energies' moved an energy of adsorption by up to 0.01 eV (0.8%), a wider cell (where the site was the same) by 0.007 eV (0.4%), and more held layers by 0.01 eV (0.6%), where the percentages are of those energies' mean size. r²SCAN+rVV10 makes the clean slab a stronger magnet than rev-vdW-DF2 does (0.81 μB an atom against 0.65), and can stand apart on it: counted from CH₄ and H₂, it puts a C atom 0.48 eV higher, against at most 0.13 on the pure metals without spin.", "method": "Plane-wave PAW DFT in our DFT code. rev-vdW-DF2 made the structures and vibrations, from starts that learned potentials proposed, and r²SCAN+rVV10, optB88-vdW and RPBE are single points on those structures. optB88-vdW is close kin to rev-vdW-DF2, so their agreement shows little, and RPBE has no dispersion, so it binds large fragments too weakly. A star marks what is adsorbed. Each fragment is alone in its cell on a clean face, where a film that grows is crowded and rough. Energies are electronic, with no zero-point energy unless they say so. The slab is Ni64, with its lowest 32 atoms held, in a cell of 0.85 nm² by 22.5 Å, with a dipole correction. Its k-mesh is 2×2 shifted for structures and 3×3 shifted for energies, which are extrapolated from a Gaussian smearing of 0.2 eV. Each energy had a search for lower electronic states. rev-vdW-DF2's also tested for a magnet, and the other methods have spin only where it found one. Wavenumbers are with the slab held still, so by the reduced mass the stretch of a bond to one of its atoms is too low, by up to about half where that atom is much the lighter. Reactants and products are each at their lowest found, and apart, from runs that aren't among those timed here. Atoms count as bonded within 1.22 times the sum of their covalent radii plus 0.1 Å, and hollows of different stacking aren't told apart.", "search": "The learned potential PET-MAD began 18 scans and 40 guesses with the bonds half made, and refined the lowest, which it also tried at 24 other places. Another learned potential climbed from 32 copies of the lowest tops. DFT tried 2 of the lowest paths, and a lower one may exist. Moves between sites and conformers are taken to be faster than the step. One calculator jumped between all these structures, which is the likely cause of any warning on its trajectory's energy.", "known_errors": ["Against 15 barriers of small molecules on Ru, Rh, Ir and NiAl, derived from measurements (three are those of functionals that match molecular beams, one of them RPBE), the mean absolute error was 0.41 eV (46% of the mean size) in rev-vdW-DF2, 0.50 (55%) in r²SCAN+rVV10, 0.35 (39%) in optB88-vdW and 0.16 (18%) in RPBE. On average rev-vdW-DF2 put the 7 from the gas 0.56 eV (77%) too low, the 5 splittings on the surface 0.29 eV (31%) too low and the 3 recombinations 0.28 eV (22%) too high. In rev-vdW-DF2, 29 differences between them of over 0.2 eV (0.87 on average) were 58% off, and 86% had the right sign. So rev-vdW-DF2 missed our pass mark (0.2 eV and 25%, with differences under 50% off and 85% right in sign). RPBE met it. Trends between faces are barely tested. No measured case had a halogen, a precursor or a large ligand, or was on Mo or a silicide.", "No measured case had B, Si, P, a bare cluster or a C–C scission, and the error in an energy of formation grows with each atom.", "A random 162 steps were searched again on PET-MAD alone, about three times as hard and from another seed. In rev-vdW-DF2 its top was over 0.1 eV lower (about 14% of a typical barrier) in 24, and that much higher in 11. Only 10 of the lower ones were converged saddles that lead to the products, and those were at most 0.5 eV lower.", "As a test of the program alone, VASP made r²SCAN+rVV10 single points on the same structures for 1099 steps of smaller fragments without spin. Its barriers differed from our DFT code's by a mean 0.004 eV (0.6% of their mean size), and by at most 0.03."], "outcome": "The top is a saddle that was converged on DFT's forces, with a negative curvature along its mode. DFT relaxations from its two sides gave the structures before and after it. Those could stop at 0.05 eV/Å, so either may be a shelf and no true minimum.", "top_above_the_reactants_eV": {"rev-vdW-DF2": 0.7, "r²SCAN+rVV10": 0.66, "optB88-vdW": 0.66, "RPBE": 0.67, "range": "0.04 eV, 6% of their mean size (0.04 eV without RPBE)"}, "reaction_energy_eV": {"rev-vdW-DF2": -0.11, "r²SCAN+rVV10": -0.28, "optB88-vdW": -0.12, "RPBE": -0.06, "range": "0.22 eV, 154% of their mean size (0.17 eV without RPBE)", "signs": "agree"}, "rates": {"about": "By transition-state theory, at kT/h over the highest in free energy of the top and the two sides, with no tunnelling, diffusion or count of equivalent paths. Where two fragments meet, a constant is per site, and is to be multiplied by both coverages. The adsorbate's atoms vibrate harmonically on a rigid slab, with imaginary modes and those under 50 cm⁻¹ raised to that, which understates the entropy of what is loosely bound.", "°C": [200, 300, 400], "forward": {"rev-vdW-DF2_zero_point_change_to_the_top_eV": -0.06, "rev-vdW-DF2_prefactor_over_the_top_at_300_°C_per_s": "2.1e+13", "log10_rate_constant_per_s": {"rev-vdW-DF2": [6.5, 7.7, 8.6], "r²SCAN+rVV10": [6.9, 8.1, 8.9], "optB88-vdW": [6.8, 8.0, 8.9], "RPBE": [6.7, 7.9, 8.8], "range": [0.4, 0.4, 0.3], "range_without_RPBE": [0.4, 0.4, 0.3]}}, "backward": {"rev-vdW-DF2_zero_point_change_to_the_top_eV": -0.02, "rev-vdW-DF2_prefactor_over_the_top_at_300_°C_per_s": "1.0e+13", "log10_rate_constant_per_s": {"rev-vdW-DF2": [4.6, 6.1, 7.1], "r²SCAN+rVV10": [3.2, 4.9, 6.1], "optB88-vdW": [4.8, 6.2, 7.3], "RPBE": [5.3, 6.7, 7.7], "range": [2.1, 1.8, 1.6], "range_without_RPBE": [1.6, 1.3, 1.2]}}}, "in_rev-vdW-DF2": {"apart": {"CNCNC*": "C to 3 Ni (×3); N to 1 Ni (×2)", "CN*": "C to 3 Ni; N to 3 Ni", "CNC*": "C to 3 Ni (×2); N to 1 Ni"}, "along_the_path": {"before": {"eV_against_the_top_on_the_structures_mesh": -0.69, "parting_N2–C3_Å": 1.39, "bonded": "C to 3 Ni (×3); N to 1 Ni (×2)"}, "top": {"eV_against_the_top_on_the_structures_mesh": 0.0, "parting_N2–C3_Å": 1.96, "bonded": "C to 3 Ni (×3); N to 1 Ni (×2)"}, "after": {"eV_against_the_top_on_the_structures_mesh": -0.61, "parting_N2–C3_Å": 3.96, "bonded": "C to 3 Ni (×3); N to 2 Ni; N to 1 Ni"}}, "at_the_top": {"bonds_to_the_slab_Å": {"C1–Ni(s)": [1.86, 2.01, 2.04], "N2–Ni(s)": [2.27], "C3–Ni(s)": [1.84, 1.97, 2.02], "N4–Ni(s)": [2.17], "C5–Ni(s)": [1.85, 1.87, 1.94]}, "own_bonds_Å": {"C1–N2": 1.23, "C3–N4": 1.35, "N4–C5": 1.35}, "bader_charge_e": -1.25, "bader_charges_e": {"C1": 0.4, "N2": -1.0, "C3": 0.26, "N4": -1.02, "C5": 0.1}, "work_function_eV": {"clean": 5.33, "with_it": 5.78}, "d_band_centre_of_the_bonded_atoms_when_clean_eV": -1.46, "moment_of_the_cell_μB": {"clean": 41.45, "with_it": 38.24}, "largest_move_of_a_slab_atom_Å": 0.23, "wavenumbers_cm-1": "313i 154 201 222 251 329 367 394 423 440 480 514 1003 1160 1645", "structure_Å": "C1 0.00 0.00 1.41; N2 -0.46 0.81 2.21; C3 -1.11 2.41 1.28; N4 -1.94 3.19 2.00; C5 -2.31 4.26 1.27; Ni(s) 0.06 -1.37 0.14; Ni(s) -1.28 0.84 0.10; Ni(s) 1.32 0.77 0.05; Ni(s) -2.56 2.86 -0.05; Ni(s) 0.10 2.95 0.01; Ni(s) -3.65 5.06 0.23; Ni(s) -1.19 5.11 0.06"}}, "run_times": ["a search for a fragment's poses with the learned potential PET-MAD (69 atoms): 548 s on 16 vCPUs (AMD EPYC).", "a search for a step's saddles with the learned potential PET-MAD (69 atoms): 456 s on 16 vCPUs (Intel Xeon).", "rev-vdW-DF2 search for a saddle and its ends in our DFT code, with the learned potential PET-MAD choosing the steps (69 atoms): 1,183 s on 16 vCPUs (AMD EPYC).", "rev-vdW-DF2 relaxation of a slab in our DFT code (64 atoms): 78 s on 16 vCPUs (AMD EPYC).", "rev-vdW-DF2 single point on a slab in our DFT code, with a search for lower electronic states, 3 runs (64 to 69 atoms): 145 to 301 s each on 16 vCPUs (AMD EPYC, Intel Xeon).", "r²SCAN+rVV10 single point on a slab in our DFT code, with a search for lower electronic states, 2 runs (64 to 69 atoms): 550 to 2,332 s each on 16 vCPUs (Intel Xeon).", "optB88-vdW single point on a slab in our DFT code, with a search for lower electronic states, 2 runs (64 to 69 atoms): 158 to 306 s each on 16 vCPUs (AMD EPYC, Intel Xeon).", "RPBE single point on a slab in our DFT code, with a search for lower electronic states, 2 runs (64 to 69 atoms): 316 to 508 s each on 16 vCPUs (Intel Xeon).", "searches for saddles and their ends with a learned potential, and not DFT (69 atoms): 19 s on one shared H100.", "rev-vdW-DF2 force constants of an adsorbate by finite differences in our DFT code (69 atoms): 809 s on 16 vCPUs (Intel Xeon)."]}